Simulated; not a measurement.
{"formula": "KNa3Au2P2", "space_group": "Pm", "property": "spin–orbit splittings at the band edges", "method": {"name": "r²SCAN with spin–orbit coupling", "program": "dft", "known_error": "In our tests on 11 semiconductors with no atom heavier than tellurium, r²SCAN's split-off energies were typically 5% under the measured ones (in Carrier and Wei, arXiv:cond-mat/0403409), while its gaps are usually too narrow, and its spin splittings have had only one test against measurement (Sakano et al., arXiv:1205.3005)."}, "notes": ["The bands, and so the gap, were made self-consistent with spin–orbit coupling, with no atom moved.", "Coordinates of k are in the reciprocal axes of the conventional cell."], "values": {"r²SCAN_gap_without_the_coupling_eV": 0.68, "r²SCAN_gap_with_the_coupling_eV": 0.58, "valence_top_at": "zone-boundary point k = (0.5, 0, −0.5)", "conduction_bottom_at": "near k = (0, 0.01, 0)", "valence_spin_splitting_meV": 0, "valence_spin_splitting_coefficient_α_eV_Å": "under 0.05", "conduction_spin_splitting_meV": 17, "conduction_spin_splitting_coefficient_α_eV_Å": 0.77}, "structure": {"cell": {"a": 5.594, "b": 5.87, "c": 5.827, "beta": 104}, "sites": [["K", "1a", 0, 0, 0], ["Na", "1a", 0.3512, 0, 0.6497], ["Na", "1b", 0.0744, 0.5, 0.3527], ["Na", "1b", 0.7074, 0.5, 0.6952], ["Au", "2c", 0.5377, 0.2535, 0.1767], ["P", "1a", 0.7858, 0, 0.4577], ["P", "1b", 0.269, 0.5, 0.8961]], "relaxed_in": "r²SCAN", "starting_structure": "a calculated one from the Open Quantum Materials Database"}, "ground_state": {"method": "r²SCAN", "program": "dft", "energy_above_hull_meV_per_atom": 28, "magnetic_order": "none"}, "notes_on_the_results": {"notes": ["Without the coupling, neither edge is a threefold level that lies clear of the other bands, so no split-off energy is given.", "Spins at the valence edge: the band's two branches lie within 1 meV of each other. Near the zone-boundary point k = (0.5, 0, −0.5) they have no splitting that is linear in k, or one with a coefficient under 0.05 eV Å. The fit gives about 0.037, which is too small to be resolved here.", "Spins at the conduction edge: the band's two branches lie 17 meV apart. The edge lies 0.011 Å⁻¹ from Γ, where time reversal makes them meet, and 3.5 meV lower than the band there. Near Γ they part by 2αk, with a linear coefficient α of 0.77 eV Å along [0 1 0], 0.26 roughly along [1 0 1], and next to nothing at right angles to both. The spins mix Rashba's pattern with Dresselhaus's. Their component along any one axis makes up at most 89% of their squared length, with each direction of k weighted by its splitting squared. Rashba's pattern makes up 44% of the spins' squared length, with the same weights.", "The remaining notes are on the crystal's structure and ground state.", "At its size, the gap in r²SCAN is typically 20 to 40% too narrow, by our tests, and can be under half the real one."]}, "run_times": {"this_property": ["r²SCAN+SOC single point with band energies (8 atoms, 90 k-points, with a search for the band edges over many further k-points): 42 s on 16 vCPUs (AMD EPYC)."]}}